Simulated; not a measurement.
{"formula": "Mg2Te2O7", "space_group": "Cm", "property": "point defect", "of": {"defect": "Te vacancy", "site": ["Te", "2a", 0.7218, 0, 0.371]}, "method": {"name": "r²SCAN supercell at one k-point, searched from several starting structures in PBEsol, corrected for its size, and set against HSE06's band edges", "program": "VASP 6.6.1, with our DFT code for the band edges and the permittivity, and pydefect 0.10.1 for the correction", "known_error": "Seven anion vacancies' levels were 0.6 eV from measured ones on average; formation energies were 0.5 eV off for Schottky and Frenkel pairs, nearly all in halides, and a like calculation of neutral oxygen vacancies was 0.8 eV off."}, "notes": ["Charges from +2 to −2 were calculated, in a supercell of 66 atoms whose images lie 9.7 Å apart. There, at one mean-value k-point, away from Γ, VASP relaxed 17 defect structures with PBEsol, and then, with r²SCAN, the best at each charge that the defect held. A relaxation stops, often at its first step in the second functional, once it is predicted to gain under 4 meV more in the first or 8 meV in the second, and that gain is counted. One that runs out of steps may have up to 50 meV left. The size correction (after Kumagai and Oba) uses a static permittivity of 6.9 to 15.8 by axis.", "The remaining notes are on the crystal's structure and ground state.", "The gap in r²SCAN is typically 20 to 30% too narrow, by our tests."], "caution": "Some of these results are doubtful; see the notes after them.", "values": {"host_band_gap_eV": 4.49, "stable_charges": [1, -1, -2], "transition_levels": [{"charges": "+1/-1", "above_valence_band_eV": 1.96, "below_conduction_band_eV": 2.54}, {"charges": "-1/-2", "above_valence_band_eV": 2.63, "below_conduction_band_eV": 1.86}], "formation_energy_with_fermi_level_at_valence_band_top_eV": {"+2": 4.07, "+1": 3.71, "0": 6.38, "-1": 7.62, "-2": 10.25}, "formation_energy_with_fermi_level_in_mid_gap_eV": 5.38, "growth_for_these_energies": {"chemical_potentials_from_elements_at_0_K_eV": {"Te": -1.35}, "in_equilibrium_with": ["the phases into which the crystal would decompose, in its place", "solid MgTeO₄ from the Materials Project", "solid Mg₃TeO₆ from the Materials Project", "solid Mg₂Te₃O₈ from the Materials Project"]}, "unpaired_electrons": {"+1": 1, "-1": 1, "-2": 0}}, "structure": {"cell": {"a": 6.773, "b": 8.132, "c": 5.298, "beta": 96.07}, "sites": [["Mg", "4b", 0, 0.1984, 0], ["Te", "2a", 0.2654, 0, 0.567], ["Te", "2a", 0.7218, 0, 0.371], ["O", "2a", 0.0524, 0, 0.3054], ["O", "2a", 0.0801, 0, 0.8094], ["O", "2a", 0.4293, 0, 0.2801], ["O", "4b", 0.2349, 0.3285, 0.1356], ["O", "4b", 0.386, 0.1922, 0.6793]], "relaxed_in": "r²SCAN", "starting_structure": "a calculated one from the Alexandria database"}, "ground_state": {"method": "r²SCAN", "program": "our DFT code", "energy_above_hull_meV_per_atom": 59, "magnetic_order": "none"}, "notes_on_the_results": {"notes": ["Aligned by the mean electrostatic potential, HSE06's valence-band top lies 0.63 eV below r²SCAN's, and its conduction-band bottom 0.38 eV above r²SCAN's, whose gap is 3.48 eV with the supercell's settings. These values leave out spin–orbit coupling, which hardly changes the ground state's gap. Unless it is said below, a deep level stays put while those edges move, so its depth changes by that edge's shift.", "The level (+1/−1) takes more than one electron at once (negative U), and there the charge 0 lies 0.71 eV higher.", "At a charge of −1, with one unpaired electron and 93% of the atoms' spin on two O, one O atom nearby moves 1.0 Å, and then has 1 O at 1.35 Å, while one other O atom moves 0.9 Å. At a charge of +1, with one unpaired electron and 96% of the atoms' spin on three O, one O atom nearby moves 1.4 Å towards the site, and then has 2 O at 1.36 Å, while one other O atom moves 0.8 Å towards the site. At a charge of −2, one O atom nearby moves 1.4 Å away from the site, and then has 1 O at 1.50 Å, while 2 other O atoms move 0.7 to 1.2 Å, and 4 atoms have between them formed 1 O–O bond of 1.50 Å and 1 O–Te bond of 1.94 Å.", "At a charge of +2 it or the atoms near it can rearrange, but the best such structure that was found misses being stable by 0.36 eV where it comes nearest: one O atom nearby moves 2.1 Å, into the empty site, and then has 2 O at 1.31 to 1.42 Å, while one other O atom moves 1.4 Å towards the site.", "By these energies the crystal can't form from O₂ at 1000 K and 1 bar (−1.10 eV for O), so, of the growths that its competing phases allow, the one that needs the least of that gas is taken, whether or not it is the best. These energies put the crystal 59 meV per atom above its competing phases of other formulas, so it is taken as level with them, which narrows the chemical potentials' range or fixes them.", "At a charge of −2 the defect can capture a hole from the valence-band top, which frees 2.63 eV. Its luminescence isn't settled, since with the atoms held the charge of −1 didn't stay on the defect, so these numbers are only for information. The atoms then rearrange, by 15.9 amu^½ Å in mass-weighted distance, and give 1.41 eV to phonons, so the emission peaks at 1.21 eV. Of that relaxation, 0.38 eV is the correction for the cell's size, mostly for the ions' polarisation beyond it. The motion and its forces are only those within the cell. An atom moves by 1.5 Å or more, so that distance is too long if a like site lies nearer. By the forces that set off that motion, the phonons' mean energy is 31 meV, and so the Huang–Rhys factor is 46. That makes the band 0.49 eV wide at half its height in the cold, and 0.67 eV at 300 K. The two states' parabolas cross 0.26 eV up, which is the classical barrier to capture without light. Any error in HSE06's gap passes into these energies.", "At a charge of +2, +1 and 0 at least one starting structure didn't settle, or rearranged the whole cell, and is left out. It didn't settle on every site, so a lower one may have been missed.", "No growth is in equilibrium with so unstable a crystal. Its own atoms' chemical potentials are on average 0.06 eV higher than those that are used, and one element's may be many times that, which would shift the formation energies, but not the levels.", "The size correction reaches 1.6 eV, so the energy at a charge of −2 is less sure. Only the nearest neighbours are listed, so longer bonds may be left out. HSE06 often makes so wide a gap too narrow, by a few tenths of an eV or, in the widest, by over 2 eV, so levels may lie further from one edge or both than is given, and one just inside the true gap may be missed. The edges' error also passes into the formation energies of charged states, and of those with a shallow or localised carrier."]}, "run_times": {"this_property": ["Our DFT code, r²SCAN single point (11 atoms, 75 k-points): 12 s on 4 vCPUs (Intel Xeon).", "Our DFT code, HSE06 single point with band energies (11 atoms, 42 k-points, bands at 1 k-point): 25 s on 16 vCPUs (AMD EPYC).", "Our DFT code, r²SCAN single point with band energies (11 atoms, 144 k-points, bands at 4 k-points): 15 s on 4 vCPUs (Intel Xeon).", "Our DFT code, r²SCAN DFPT Γ-point phonons, permittivity and Born charges with their ground state (11 atoms, 75 k-points, further k-points of its own for the field's response): 18 s on 16 vCPUs (AMD EPYC).", "pydefect, finite-size charge corrections, 18 runs: 2 to 3 s each on 4 vCPUs, summing to 38 s.", "Its runs, timed or not, include those on the perfect crystal, and any on an element, but not those behind its hull of competing phases."]}}